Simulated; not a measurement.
{"formula": "AgAlSeS", "space_group": "Cc", "property": "point defect", "of": {"defect": "F on S's site"}, "method": {"name": "r²SCAN supercell at one k-point, searched from several starting structures in PBEsol, corrected for its size, and set against HSE06's band edges", "program": "VASP 6.6.1, with our DFT code for the band edges and the permittivity, and pydefect 0.10.1 for the correction", "known_error": "Twenty donors' levels were 0.15 eV from measured ones on average, but the seven deeper than 0.1 eV were 0.4 off and the worst 1.4; formation energies were 0.5 eV off for Schottky and Frenkel pairs, nearly all in halides, and a like calculation of neutral oxygen vacancies was 0.8 eV off."}, "notes": ["Charges from +1 to −1 were calculated, in a supercell of 48 atoms whose images lie 10.7 Å apart. There, at one mean-value k-point, away from Γ, VASP relaxed twelve defect structures with PBEsol, and then, with r²SCAN, the best at each charge that the defect held. A relaxation stops, often at its first step in the second functional, once it is predicted to gain under 4 meV more in the first or 8 meV in the second, and that gain is counted. One that runs out of steps may have up to 50 meV left. The size correction (after Kumagai and Oba) uses a static permittivity of 7.8 to 8.3 by axis.", "F₂ is taken as no richer than at 1000 K and 1 bar, and all else is at 0 K.", "The remaining notes are on the crystal's structure and ground state.", "r²SCAN puts Cu's and Ag's filled d levels too high, so such a compound's gap is typically 0.6 to 1.1 eV too narrow, and can close."], "caution": "Some of these results are doubtful; see the notes after them.", "structure": {"cell": {"a": 8.291, "b": 8.303, "c": 6.677, "beta": 127.36}, "sites": [["Ag", "4a", 0, 0.1414, 0], ["Al", "4a", 0.016, 0.3799, 0.5011], ["Se", "4a", 0.1545, 0.1399, 0.747], ["S", "4a", 0.1173, 0.4013, 0.2543]], "relaxed_in": "r²SCAN", "starting_structure": "a calculated one, made by putting other elements into a structure from the Materials Project or the Crystallography Open Database and relaxing it with the learned potential PET-OMat"}, "values": {"host_band_gap_eV": 2.68, "stable_charges": [1, -1], "transition_levels": [{"charges": "+1/-1", "above_valence_band_eV": 1.89, "below_conduction_band_eV": 0.79}], "formation_energy_with_fermi_level_at_valence_band_top_eV": {"+1": 0.28, "0": 2.63, "-1": 4.06}, "formation_energy_with_fermi_level_in_mid_gap_eV": 1.62, "growth_for_these_energies": {"favours_the_defect": "most", "chemical_potentials_from_elements_at_0_K_eV": {"F": -4.67, "S": -1.08}, "in_equilibrium_with": ["elemental Ag", "solid AgAlS₂ from the Materials Project", "solid AlF₃ from the Materials Project", "solid Al₂S₃ from the Materials Project"]}, "capture_of_a_carrier": {"charge_before": -1, "captures": "hole", "zero_phonon_line_eV": 1.43, "relaxation_energy_eV": 0.47, "mean_phonon_energy_meV": 25, "huang_rhys_factor": 19.3, "classical_barrier_to_nonradiative_capture_eV": 0.48, "emission_peak_if_radiative_eV": 0.95, "emission_width_at_300_K_eV": 0.38}}, "ground_state": {"method": "r²SCAN", "program": "our DFT code", "energy_above_hull_meV_per_atom": 4, "magnetic_order": "none"}, "notes_on_the_results": {"notes": ["Aligned by the mean electrostatic potential, HSE06's valence-band top lies 0.47 eV below r²SCAN's, and its conduction-band bottom 0.11 eV above r²SCAN's, whose gap is 2.10 eV with the supercell's settings. Unless it is said below, a deep level stays put while those edges move, so its depth changes by that edge's shift.", "The level (+1/−1) takes more than one electron at once (negative U), and there the charge 0 lies 0.46 eV higher.", "At a charge of +1, it has 2 Al at 1.86 Å, where S had 2 Al at 2.27 Å and 2 Ag at 2.55 Å (of which 2 Ag are now 3.97 to 4.00 Å away), and lies 0.8 Å off the site, and 2 Ag atoms have moved 0.8 Å away from the defect's site. At a charge of −1, it has 2 Al at 1.75 to 1.95 Å, where S had 2 Al at 2.27 Å and 2 Ag at 2.55 Å (of which 2 Ag are now 3.11 to 3.13 Å away), and lies 1.4 Å off the site, and 2 Ag atoms have moved 0.7 Å towards the defect's site.", "These energies put the crystal 4 meV per atom above its competing phases of other formulas, which is within the functional's error, so it is taken as level with them, which narrows the chemical potentials' range or fixes them.", "At a charge of −1 the defect can capture a hole from the valence-band top, which frees 1.43 eV. The atoms then move, by 4.8 amu^½ Å in mass-weighted distance, and give 0.47 eV to phonons, so the emission peaks at 0.95 eV. Of that relaxation, 0.09 eV is the correction for the cell's size, mostly for the ions' polarisation beyond it. The motion and its forces are only those within the cell. By the forces that set off that motion, the phonons' mean energy is 25 meV, and so the Huang–Rhys factor is 19. That makes the band 0.25 eV wide at half its height in the cold, and 0.38 eV at 300 K. The two states' parabolas cross 0.48 eV up, which is the classical barrier to capture without light. Any error in HSE06's gap passes into these energies. This capture is at the level (0/−1), 1.43 eV above the valence-band top and 1.26 eV below the conduction-band bottom. That isn't among the levels above, since the state at a charge of 0 misses being stable by 0.46 eV where it comes nearest. In that state, with one unpaired electron and 74% of the atoms' spin on two Ag, one Al, one S, one Se and one F, it has 2 Al at 1.78 to 1.93 Å, where S had 2 Al at 2.27 Å and 2 Ag at 2.55 Å (of which 2 Ag are now 2.98 to 3.02 Å away), and lies 1.1 Å off the site. Stiff modes rule the phonons' mean energy, so the Huang–Rhys factor is a lower bound. In our tests in GaN, this method's emission peaks were 0.15 to 0.9 eV too low.", "Not every starting structure settled in the search for a distortion that traps an electron at a charge of +1, so a lower state at a charge of 0 may have been missed.", "These further numbers aren't settled. At a charge of 0 the search for a trapped electron found one that is bound by 0.33 eV, but its atoms hadn't come to rest. The distortion that traps the electron costs 1.41 eV, so that its light would peak at 0.94 eV.", "Only the nearest neighbours are listed, so longer bonds may be left out. HSE06 often makes so wide a gap too narrow, by a few tenths of an eV or, in the widest, by over 2 eV, so levels may lie further from one edge or both than is given, and one just inside the true gap may be missed. The edges' error also passes into the formation energies of charged states, and of those with a shallow or localised carrier."]}, "run_times": {"this_property": ["Our DFT code, r²SCAN single point (8 atoms, 60 k-points): 10 s on 4 vCPUs (AMD EPYC).", "Our DFT code, HSE06 single point with band energies (8 atoms, 60 k-points, bands at 3 k-points): 54 s on 16 vCPUs (AMD EPYC).", "Our DFT code, r²SCAN single point with band energies (8 atoms, 5×5×5 k-mesh, bands at 4 k-points): 14 s on 4 vCPUs (AMD EPYC).", "Our DFT code, r²SCAN DFPT Γ-point phonons, permittivity and Born charges with their ground state (8 atoms, 80 k-points, further k-points of its own for the field's response): 42 s on 16 vCPUs (AMD EPYC).", "pydefect, finite-size charge corrections, 19 runs: 2 to 4 s each on 4 vCPUs (AMD EPYC), summing to 53 s.", "Its runs, timed or not, include those on the perfect crystal, and any on an element, but not those behind its hull of competing phases."]}}